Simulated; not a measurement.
{"formula": "Au4Ga3Sn3", "space_group": "P3m1", "property": "Mössbauer parameters", "of": {"nucleus": "119Sn"}, "method": {"name": "r²SCAN", "program": "dft", "known_error": "In our tests its isomer shifts missed 27 measured ones by 0.12 mm/s on average, and its splittings were typically a quarter off, and too large for tin(II)."}, "notes": ["The parameters are for atoms at rest. Velocities are for the γ ray of 23.87 keV. The splitting has the sign of eQVzz, for the excited level's tabulated quadrupole moment Q of −132 mb (Stone, IAEA, INDC(NDS)-0833, 2021). A site's number counts its element's sites in the structure's order.", "The isomer shift is against CaSnO₃ or SnO₂, from the density at the nucleus by a straight line that is fitted to the measured shifts of 27 sites. How well it ranks similar crystals hasn't been tested.", "Spin–orbit coupling is left out, which can move the gradients at and beside Au and Sn. In our tests it moved some heavy elements' by next to nothing, and Bi's in Bi₂Se₃ by over half."], "structure": {"cell": {"a": 4.367, "c": 13.01}, "sites": [["Au", "1a", 0, 0, 0], ["Au", "1a", 0, 0, 0.224], ["Au", "1b", "1/3", "2/3", 0.4887], ["Au", "1b", "1/3", "2/3", 0.7097], ["Ga", "1a", 0, 0, 0.4224], ["Ga", "1a", 0, 0, 0.7786], ["Ga", "1b", "1/3", "2/3", 0.2909], ["Sn", "1b", "1/3", "2/3", 0.9191], ["Sn", "1c", "2/3", "1/3", 0.1194], ["Sn", "1c", "2/3", "1/3", 0.5967]], "relaxed_in": "r²SCAN", "starting_structure": "a calculated one, made by putting other elements into a structure from the Materials Project or the Crystallography Open Database and relaxing it with the learned potential PET-OMat"}, "values": {"sites": {"Sn1": {"isomer_shift_mm_per_s": 2.22, "quadrupole_splitting_mm_per_s": null}, "Sn2": {"isomer_shift_mm_per_s": 2.41, "quadrupole_splitting_mm_per_s": -0.62, "Vzz_1e21_V_per_m2": 7.45, "asymmetry": 0, "Vzz_axis": "along c"}, "Sn3": {"isomer_shift_mm_per_s": 2.38, "quadrupole_splitting_mm_per_s": -0.61, "Vzz_1e21_V_per_m2": 7.41, "asymmetry": 0, "Vzz_axis": "along c"}}, "mean_isomer_shift_mm_per_s": 2.34}, "ground_state": {"method": "r²SCAN", "program": "dft", "energy_above_hull_meV_per_atom": 15, "magnetic_order": "none"}, "notes_on_the_results": {"notes": ["At Sn1 the calculation gives a quadrupole splitting of 0.00 mm/s, from Vzz = +0.045 along c (towards a neighbouring Au) and η = 0 (a coarser mesh of k-points changes it by 0.01 mm/s), with Vzz in 10²¹ V/m². The mesh changes the quadrupole splitting by more than its size, so it isn't given as a value.", "By Löwdin's projections, Sn1's valence shell holds 1.54 s and 2.58 p electrons, of which the p orbital along the axis of Vzz holds 0.87 electrons, and the two across it 0.86 each on average; Sn2's valence shell holds 1.65 s and 2.60 p electrons, of which the p orbital along the axis of Vzz holds 0.78 electrons, and the two across it 0.91 each on average; Sn3's valence shell holds 1.61 s and 2.57 p electrons, of which the p orbital along the axis of Vzz holds 0.77 electrons, and the two across it 0.90 each on average. These counts move charge from anions to cations, so they compare only between sites with like neighbours, and to about 0.03 electron. In our tests an imbalance of under 0.2 electron followed the gradient poorly. In a few test crystals an s electron was worth about +3.6 mm/s of shift, and a p electron −0.4."]}, "run_times": {"this_property": ["r²SCAN single point with electric field gradients, 2 runs (10 atoms): 22 s (900 k-points) and 35 s (2,541 k-points) on 16 vCPUs.", "r²SCAN single point (10 atoms, 484 k-points): 37 s on 4 vCPUs (AMD EPYC).", "Together these used 18 vCPU-minutes."]}}